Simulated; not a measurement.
{"formula": "Er2NiAs2", "space_group": "P6_3/mmc", "property": "Seebeck coefficient against doping and temperature", "of": {"carriers": "electrons"}, "method": {"name": "Boltzmann equation at a constant relaxation time, on HSE06's bands without spin–orbit coupling, as our own script fitted them to its levels and r²SCAN's", "program": "Our DFT code and BoltzTraP2 26.3.1", "known_error": "In our tests on five undoped semimetals at 300 K, it had the wrong sign in two, and missed the measured coefficients by 8 to 79 μV/K, while it gave another, Fe₂VAl, a false gap of about 1 eV. In later tests with our DFT code on ScAs and WSi₂, whose bands overlap by over 1 eV, it had the right signs, and missed their small coefficients by up to 7 μV/K. Our only test on a doped crystal whose bands overlap by over 0.1 eV in r²SCAN was Cu₃SbSe₄, which is really a semiconductor, and there it missed measured coefficients by up to 370 μV/K. Those tests were with spin–orbit coupling."}, "notes": ["Each mass is that of one parabolic band with as many electrons and the same conductivity or Seebeck coefficient. Those are of the electrons alone, and count the undoped crystal's own among them.", "The values without an axis are for grains of all orientations side by side.", "While one sign of carrier conducts, the coefficient depends on how the relaxation time changes with energy, and not on its length. The second set of values has scattering in proportion to the density of states, which in doped crystals missed measurements by more, nearly always falling short, and sometimes had the wrong sign. Among undoped semimetals it had the measured sign in CoSi, NbP, NbAs, TaAs and ScAs, but on r²SCAN's bands not in Fe₂VAl.", "Doping only moves the Fermi level in the static crystal's bands, which is crude at 10²¹ per cm³. Phonon drag and polarons are left out, and whether the crystal can be so doped or so heated isn't calculated.", "The remaining notes are on the crystal's structure and ground state.", "Er is calculated as trivalent, with its 4f electrons held in the core, so their moment and levels are left out. Its PAW file is pslibrary's, regenerated with an added f projector that was set by agreement with VASP."], "caution": "Some of these results are doubtful; see the notes after them.", "values": {"net_doping_per_cm3": [1e+18, 1e+19, 1e+20, 1e+21], "seebeck_coefficient_microvolt_per_K": {"300 K": [-10, -10, -12, -18], "600 K": [-20, -20, -22, -30], "900 K": [-26, -26, -28, -38]}, "seebeck_coefficient_with_scattering_by_density_of_states_microvolt_per_K": {"300 K": [23, 23, 24, -7], "600 K": [18, 18, 18, 0], "900 K": [17, 17, 16, 2]}, "seebeck_coefficient_by_axis_microvolt_per_K": {"a": {"300 K": [-9, -9, -12, -21], "600 K": [-17, -17, -20, -32], "900 K": [-21, -21, -24, -38]}, "c": {"300 K": [-14, -13, -13, -7], "600 K": [-32, -31, -30, -20], "900 K": [-51, -50, -49, -37]}}, "conductivity_over_relaxation_time_1e18_per_ohm_m_s": {"300 K": [86, 86, 88, 110], "600 K": [89, 89, 91, 110], "900 K": [93, 93, 94, 110]}, "conductivity_over_relaxation_time_by_axis_1e18_per_ohm_m_s": {"a": {"300 K": [100, 100, 110, 130], "600 K": [110, 110, 110, 130], "900 K": [120, 120, 120, 140]}, "c": {"300 K": [49, 49, 50, 56], "600 K": [47, 47, 48, 56], "900 K": [44, 45, 46, 55]}}, "undoped_seebeck_coefficient_microvolt_per_K": {"300 K": -10, "600 K": -20, "900 K": -26}, "undoped_seebeck_coefficient_with_scattering_by_density_of_states_microvolt_per_K": {"300 K": 23, "600 K": 18, "900 K": 17}, "undoped_seebeck_coefficient_by_axis_microvolt_per_K": {"a": {"300 K": -9, "600 K": -17, "900 K": -21}, "c": {"300 K": -14, "600 K": -32, "900 K": -51}}, "undoped_conductivity_over_relaxation_time_1e18_per_ohm_m_s": {"300 K": 86, "600 K": 89, "900 K": 93}, "undoped_conductivity_over_relaxation_time_by_axis_1e18_per_ohm_m_s": {"a": {"300 K": 100, "600 K": 110, "900 K": 120}, "c": {"300 K": 49, "600 K": 47, "900 K": 44}}, "undoped_carriers_of_each_sign_per_cm3": {"300 K": 6.5e+20, "600 K": 7.1e+20, "900 K": 7.9e+20}, "fermi_level_above_the_conduction_band_bottom_eV": {"300 K": [0.3, 0.3, 0.31, 0.4], "600 K": [0.29, 0.29, 0.3, 0.39], "900 K": [0.27, 0.28, 0.29, 0.38]}, "conductivity_mass_in_electron_masses": {"300 K": [0.55, 0.55, 0.56, 0.62], "600 K": [0.56, 0.56, 0.57, 0.63], "900 K": [0.59, 0.59, 0.59, 0.64]}, "seebeck_mass_in_electron_masses": {"300 K": [1.3, 1.3, 1.4, 1.8], "600 K": [1.3, 1.3, 1.4, 1.6], "900 K": [1.4, 1.4, 1.4, 1.5]}, "highest_power_factor_over_relaxation_time_1e10_W_per_m_K2_s": {"300 K": 3.6, "600 K": 9.9, "900 K": 16}, "doping_at_that_power_factor_per_cm3": {"300 K": 1e+21, "600 K": 1e+21, "900 K": 1e+21}, "seebeck_coefficient_at_that_power_factor_microvolt_per_K": {"300 K": -18, "600 K": -30, "900 K": -38}, "overlap_of_these_bands_eV": 0.98}, "structure": {"cell": {"a": 4.049, "c": 14.034}, "sites": [["Er", "4f", "1/3", "2/3", 0.6175], ["Ni", "2b", 0, 0, 0.25], ["As", "2a", 0, 0, 0], ["As", "2c", "1/3", "2/3", 0.25]], "relaxed_in": "r²SCAN", "starting_structure": "a calculated one from the Materials Project"}, "ground_state": {"method": "r²SCAN", "program": "our DFT code", "energy_above_hull_meV_per_atom": 27, "magnetic_order_without_4f_moments": "none"}, "notes_on_the_results": {"notes": ["The bands are r²SCAN's, corrected by a fit to HSE06's own levels at 40 k-points. Near the edges the fit misses a point that is left out of it by about 2 meV, on average.", "The bands have an overlap of 0.98 eV, against an overlap of 1.04 eV in r²SCAN. A narrow gap or an overlap can change much with the method, and these results with it. The 4f electrons of Er are held in the core. That leaves out their moments, which would scatter the carriers, and their levels, which may lie in the gap and trap them.", "Within 0.3 eV of their bottom, the conduction bands have minima at M (3 valleys). Valleys with a barrier of under 15 meV between them count as one.", "These bands leave out spin–orbit coupling, which our DFT code can't give with the PAW files that we made to hold 4f in the core. It would change the coefficient wherever it splits or moves a band's edge. In VASP's r²SCAN, the bands have an overlap of 1.10 eV with it, and an overlap of 1.03 eV without.", "BoltzTraP2 interpolated the bands from 639 k-points that symmetry leaves distinct, and misses further points in and around the overlap by about 3 meV.", "If the real crystal has a gap, even HSE06 may leave it too narrow or closed, since the structure was relaxed without one, which can move the bonds that set it.", "The undoped crystal's own electrons and holes change the coefficient by 10 μV/K or more up to 10²¹ per cm³ at 300 K, up to 10²¹ at 600 K and up to 10²¹ at 900 K, and the second set's often at heavier doping and lower temperature too. Those values hang on the overlap, and on giving electrons and holes the same relaxation time.", "The undoped values hang on the overlap, and the coefficient above all on the assumption that electrons and holes have the same relaxation time. At 300, 600 and 900 K the two sets disagree even in its sign, so the bands alone don't settle it.", "The highest power factor is sought among the dopings of 10¹⁷ to 10²¹ per cm³ that give the coefficient the carriers' own sign, and leave the Fermi level within 0.5 eV of the overlap. At 300, 600 and 900 K it is still rising at one of those limits. At 300, 600 and 900 K its coefficient is under 100 μV/K in size, so the carriers' own conduction of heat would leave a poor thermoelectric."]}, "run_times": {"this_property": ["Our DFT code, r²SCAN single point with band energies, 5 runs (10 atoms, 300 k-points): from 13 s (bands at 4 k-points) to 52 s (bands at 83 k-points) on 4 vCPUs (Intel Xeon), summing to 2.5 min.", "Our DFT code, r²SCAN single point with band energies, 5 runs (10 atoms, 300 k-points): from 7 s (bands at 123 k-points) to 14 s (bands at 124 k-points) on 16 vCPUs, summing to 56 s.", "Gaussian-process model of a hybrid's correction to the bands, 3 runs: 1 s each on 4 vCPUs (Intel Xeon), summing to 3 s.", "Our DFT code, HSE06 single point with band energies, 2 runs (10 atoms, 50 k-points, light settings): 2.2 min (bands at 12 k-points) and 3.9 min (bands at 18 k-points) on 16 vCPUs (AMD EPYC).", "BoltzTraP2, band interpolation and Boltzmann transport (10 atoms, 10 bands, 639 irreducible k-points): 26 s on 4 vCPUs (Intel Xeon).", "BoltzTraP2, band interpolation and search for valleys (10 atoms, 10 bands, 639 irreducible k-points): 20 s on 4 vCPUs (Intel Xeon).", "Together these used 2.1 vCPU-hours."]}}